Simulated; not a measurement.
{"material": "monolayer PdSe₂ on NiAl(110)", "family": "contacts to monolayer semiconductors", "design": {"channel": "PdSe2", "contact": "NiAl", "face": null}, "system": "monolayer PdSe₂ on NiAl(110)", "channel": "PdSe₂", "contact": "NiAl", "contact_structure": "B2", "contact_face": "(110)", "method": "One unstrained sheet on a slab of the contact, relaxed in r²SCAN+rVV10 by our DFT code, with 0.1 eV of Gaussian smearing, from a structure that the learned potential PET-MAD had chosen and relaxed. The free sheet's HSE06 band edges, with spin–orbit shifts from r²SCAN in VASP, are placed by the electrostatic potential at the sheet's innermost atoms. The values are the cells' weighted mean.", "check_against_measurements": {"summary": "Against published spectra of 18 monolayers on clean conductors (such as those of Bruix et al.), hole barriers were 0.20 eV off (root mean square, and 0.64 at worst), and the change from one channel to another 0.13 eV off, while three monolayer transistors' electron barriers (Xing et al. and Liu et al.) were 0.16 to 0.63 eV under the calculated ones. The change from one contact to another is much less sure: in those spectra it was 0.23 eV off, no better than predicting no change (0.20), and in devices, mostly of thicker flakes that were calculated as one sheet, it was 0.34 eV off against 0.42, a gain that rests on one laboratory's series, with only 5 of 14 large calculated changes measured at half their size or more. One more measured contact gave no result, as its relaxation didn't settle. A later comparison, with one spectrum each of MoSSe, WSSe, PtTe₂, phosphorene, arsenene and PbI₂ (such as that of Sakano et al.), was worse: their hole barriers were 0.38 eV off (0.73 for phosphorene), and a change of channel 0.41 eV, against 0.73 for predicting none. Beyond those, only the dichalcogenides of Mo and W, PtSe₂, InSe and GaSe were compared. The other properties, the metallic compounds and most of the other contacts weren't.", "properties": {"electron barrier": {"bar": "missed, with an error of 0.23 eV in a change of contact in spectra, against 0.20 for predicting no change, though it met the bar in devices and, over all the spectra, for a change of channel", "least_change_taken_as_resolved": "0.45 eV"}, "hole barrier": {"bar": "missed, with an error of 0.23 eV in a change of contact in spectra, against 0.20 for predicting no change, though it met the bar in devices and, over all the spectra, for a change of channel", "least_change_taken_as_resolved": "0.45 eV"}}, "failed": {"a barrier's change between two contacts, against spectra": "an error in a change of 0.23 eV, against a bar of 0.40 and 0.20 for predicting no change, though it beat that against devices"}}, "limits": "This is an ideal, clean and static contact to an undoped sheet, unlike a metal that is evaporated straight onto one. The free sheet's edges are moved rigidly, which leaves out the contact's screening of the gap and the mixing of their states. Barriers read from transistors can be far lower. Only pure Fe, Co and Ni have spin, and no charge density wave is looked for, though a contact's free top layer can relax into one. The sheet can shift one thin slab's work function by up to about 0.3 eV.", "caution": "Some of these results are doubtful; see the notes after them.", "definitions": "The electron barrier is the sheet's conduction edge less the Fermi level, and the hole barrier the Fermi level less its valence edge. The spacing is between the two facing planes of atoms. The work of separation parts the two without letting either relax.", "free_sheet": {"structure": "pentagonal", "lattice_A": [5.642, 5.847], "ionisation_energy_eV": 5.971, "electron_affinity_eV": 3.726}, "values": {"electron_barrier_eV": 1.004, "hole_barrier_eV": 1.241, "work_function_of_slab_underside_eV": 4.864, "vacuum_level_change_on_adding_sheet_eV": 0.338, "rigid_work_of_separation_J_per_m2": 2.213, "spacing_between_outer_planes_A": 2.173}, "cells": [{"contact_thickness": "5 planes", "contact_strains": [-0.0127, -0.0353], "area_A2": 65.97, "weight": 0.5, "values": {"electron_barrier_eV": 1.01, "hole_barrier_eV": 1.235, "work_function_of_slab_underside_eV": 4.877, "vacuum_level_change_on_adding_sheet_eV": 0.333, "rigid_work_of_separation_J_per_m2": 2.213, "spacing_between_outer_planes_A": 2.176}, "largest_force_eV_per_A": 0.026, "structure_from_learned_potential": {"cell_A": [[5.642, 0.0, 0.0], [0.0, 11.693, 0.0], [0.0, 0.0, 26.82]], "symbols": ["Se", "Se", "Pd", "Pd", "Se", "Se", "Se", "Se", "Pd", "Pd", "Se", "Se", "Al", "Al", "Al", "Al", "Al", "Al", "Ni", "Ni", "Ni", "Ni", "Ni", "Ni", "Al", "Al", "Al", "Al", "Al", "Al", "Ni", "Ni", "Ni", "Ni", "Ni", "Ni", "Al", "Al", "Al", "Al", "Al", "Al", "Ni", "Ni", "Ni", "Ni", "Ni", "Ni", "Al", "Al", "Al", "Al", "Al", "Al", "Ni", "Ni", "Ni", "Ni", "Ni", "Ni", "Al", "Al", "Al", "Al", "Al", "Al", "Ni", "Ni", "Ni", "Ni", "Ni", "Ni"], "positions_A": [[3.975, 10.302, 19.19], [5.462, 13.255, 19.82], [6.093, 11.254, 18.503], [9.258, 14.166, 18.55], [7.158, 14.659, 17.275], [8.363, 11.968, 18.038], [4.889, 16.074, 19.517], [5.094, 18.601, 19.124], [6.012, 16.878, 17.516], [9.007, 19.96, 17.928], [6.74, 20.828, 17.378], [8.406, 17.737, 17.086], [2.843, 7.856, 15.307], [2.844, 3.852, 15.309], [2.85, -0.02, 15.47], [-0.02, 7.785, 15.428], [-0.017, 3.897, 15.325], [-0.012, -0.001, 15.464], [1.402, 5.892, 15.133], [1.394, 1.899, 15.158], [1.393, 9.778, 15.147], [4.224, 5.818, 15.193], [4.254, 1.928, 15.102], [4.242, 9.747, 15.111], [2.821, 9.744, 13.2], [2.821, 5.847, 13.2], [2.821, 1.949, 13.2], [0.0, 9.744, 13.2], [0.0, 5.847, 13.2], [0.0, 1.949, 13.2], [1.41, 7.795, 13.256], [1.41, 3.898, 13.256], [1.41, 0.0, 13.256], [4.231, 7.795, 13.256], [4.231, 3.898, 13.256], [4.231, 0.0, 13.256], [2.821, 0.0, 11.194], [2.821, 7.795, 11.194], [2.821, 3.898, 11.194], [0.0, 0.0, 11.194], [0.0, 7.795, 11.194], [0.0, 3.898, 11.194], [1.41, 9.744, 11.174], [1.41, 5.847, 11.174], [1.41, 1.949, 11.174], [4.231, 9.744, 11.174], [4.231, 5.847, 11.174], [4.231, 1.949, 11.174], [2.821, 1.949, 9.124], [2.821, 9.744, 9.124], [2.821, 5.847, 9.124], [0.0, 1.949, 9.124], [0.0, 9.744, 9.124], [0.0, 5.847, 9.124], [1.41, 0.0, 9.176], [1.41, 7.795, 9.176], [1.41, 3.898, 9.176], [4.231, 0.0, 9.176], [4.231, 7.795, 9.176], [4.231, 3.898, 9.176], [2.821, 3.898, 7.0], [2.821, 0.0, 7.0], [2.821, 7.795, 7.0], [0.0, 3.898, 7.0], [0.0, 0.0, 7.0], [0.0, 7.795, 7.0], [1.41, 1.949, 7.182], [1.41, 9.744, 7.182], [1.41, 5.847, 7.182], [4.231, 1.949, 7.182], [4.231, 9.744, 7.182], [4.231, 5.847, 7.182]]}, "structure_after_dft": {"cell_A": [[5.642, 0.0, 0.0], [0.0, 11.693, 0.0], [0.0, 0.0, 26.82]], "symbols": ["Se", "Se", "Pd", "Pd", "Se", "Se", "Se", "Se", "Pd", "Pd", "Se", "Se", "Al", "Al", "Al", "Al", "Al", "Al", "Ni", "Ni", "Ni", "Ni", "Ni", "Ni", "Al", "Al", "Al", "Al", "Al", "Al", "Ni", "Ni", "Ni", "Ni", "Ni", "Ni", "Al", "Al", "Al", "Al", "Al", "Al", "Ni", "Ni", "Ni", "Ni", "Ni", "Ni", "Al", "Al", "Al", "Al", "Al", "Al", "Ni", "Ni", "Ni", "Ni", "Ni", "Ni", "Al", "Al", "Al", "Al", "Al", "Al", "Ni", "Ni", "Ni", "Ni", "Ni", "Ni"], "positions_A": [[4.005, 10.309, 19.148], [5.444, 13.259, 19.629], [6.102, 11.247, 18.349], [9.277, 14.23, 18.34], [7.053, 14.647, 17.32], [8.394, 11.974, 17.921], [4.797, 16.116, 19.534], [5.123, 18.596, 19.163], [5.944, 16.889, 17.507], [9.012, 19.937, 17.966], [6.767, 20.758, 17.406], [8.42, 17.697, 17.134], [2.845, 7.86, 15.33], [2.839, 3.829, 15.338], [2.84, -0.021, 15.397], [-0.019, 7.753, 15.404], [-0.014, 3.914, 15.31], [-0.002, -0.001, 15.451], [1.447, 5.888, 15.171], [1.381, 1.911, 15.183], [1.382, 9.752, 15.182], [4.182, 5.819, 15.201], [4.254, 1.931, 15.138], [4.252, 9.741, 15.131], [2.821, 9.744, 13.21], [2.821, 5.847, 13.21], [2.821, 1.949, 13.21], [0.0, 9.744, 13.21], [0.0, 5.847, 13.21], [0.0, 1.949, 13.21], [1.41, 7.795, 13.288], [1.41, 3.898, 13.288], [1.41, 0.0, 13.288], [4.231, 7.795, 13.288], [4.231, 3.898, 13.288], [4.231, 0.0, 13.288], [2.821, 0.0, 11.21], [2.821, 7.795, 11.21], [2.821, 3.898, 11.21], [0.0, 0.0, 11.21], [0.0, 7.795, 11.21], [0.0, 3.898, 11.21], [1.41, 9.744, 11.174], [1.41, 5.847, 11.174], [1.41, 1.949, 11.174], [4.231, 9.744, 11.174], [4.231, 5.847, 11.174], [4.231, 1.949, 11.174], [2.821, 1.949, 9.147], [2.821, 9.744, 9.147], [2.821, 5.847, 9.147], [0.0, 1.949, 9.147], [0.0, 9.744, 9.147], [0.0, 5.847, 9.147], [1.41, 0.0, 9.166], [1.41, 7.795, 9.166], [1.41, 3.898, 9.166], [4.231, 0.0, 9.166], [4.231, 7.795, 9.166], [4.231, 3.898, 9.166], [2.821, 3.898, 6.985], [2.821, 0.0, 6.985], [2.821, 7.795, 6.985], [0.0, 3.898, 6.985], [0.0, 0.0, 6.985], [0.0, 7.795, 6.985], [1.41, 1.949, 7.222], [1.41, 9.744, 7.222], [1.41, 5.847, 7.222], [4.231, 1.949, 7.222], [4.231, 9.744, 7.222], [4.231, 5.847, 7.222]]}}, {"contact_thickness": "6 planes", "contact_strains": [-0.0127, -0.0353], "area_A2": 65.97, "weight": 0.5, "values": {"electron_barrier_eV": 0.997, "hole_barrier_eV": 1.248, "work_function_of_slab_underside_eV": 4.851, "vacuum_level_change_on_adding_sheet_eV": 0.343, "rigid_work_of_separation_J_per_m2": 2.213, "spacing_between_outer_planes_A": 2.171}, "largest_force_eV_per_A": 0.024, "structure_from_learned_potential": {"cell_A": [[5.642, 0.0, 0.0], [0.0, 11.693, 0.0], [0.0, 0.0, 28.862]], "symbols": ["Se", "Se", "Pd", "Pd", "Se", "Se", "Se", "Se", "Pd", "Pd", "Se", "Se", "Al", "Al", "Al", "Al", "Al", "Al", "Ni", "Ni", "Ni", "Ni", "Ni", "Ni", "Al", "Al", "Al", "Al", "Al", "Al", "Ni", "Ni", "Ni", "Ni", "Ni", "Ni", "Al", "Al", "Al", "Al", "Al", "Al", "Ni", "Ni", "Ni", "Ni", "Ni", "Ni", "Al", "Al", "Al", "Al", "Al", "Al", "Ni", "Ni", "Ni", "Ni", "Ni", "Ni", "Al", "Al", "Al", "Al", "Al", "Al", "Ni", "Ni", "Ni", "Ni", "Ni", "Ni", "Al", "Al", "Al", "Al", "Al", "Al", "Ni", "Ni", "Ni", "Ni", "Ni", "Ni"], "positions_A": [[2.068, 4.378, 21.559], [2.274, 6.906, 21.168], [3.198, 5.184, 19.564], [6.188, 8.265, 19.971], [3.92, 9.132, 19.423], [5.588, 6.044, 19.128], [1.155, 10.301, 21.233], [2.64, 13.254, 21.862], [3.273, 11.252, 20.545], [6.438, 14.164, 20.59], [4.338, 14.658, 19.318], [5.543, 11.966, 20.08], [2.8, 7.786, 17.471], [2.805, 3.898, 17.37], [2.808, -0.001, 17.51], [0.022, 7.856, 17.351], [0.023, 3.851, 17.354], [0.029, -0.02, 17.513], [1.404, 5.818, 17.235], [1.433, 1.928, 17.146], [1.421, 9.747, 17.155], [4.223, 5.892, 17.176], [4.215, 1.899, 17.202], [4.213, 9.778, 17.192], [2.821, 9.744, 15.244], [2.821, 5.847, 15.244], [2.821, 1.949, 15.244], [0.0, 9.744, 15.244], [0.0, 5.847, 15.244], [0.0, 1.949, 15.244], [1.41, 7.795, 15.301], [1.41, 3.898, 15.301], [1.41, 0.0, 15.301], [4.231, 7.795, 15.301], [4.231, 3.898, 15.301], [4.231, 0.0, 15.301], [2.821, 0.0, 13.235], [2.821, 7.795, 13.235], [2.821, 3.898, 13.235], [0.0, 0.0, 13.235], [0.0, 7.795, 13.235], [0.0, 3.898, 13.235], [1.41, 9.744, 13.224], [1.41, 5.847, 13.224], [1.41, 1.949, 13.224], [4.231, 9.744, 13.224], [4.231, 5.847, 13.224], [4.231, 1.949, 13.224], [2.821, 1.949, 11.186], [2.821, 9.744, 11.186], [2.821, 5.847, 11.186], [0.0, 1.949, 11.186], [0.0, 9.744, 11.186], [0.0, 5.847, 11.186], [1.41, 0.0, 11.18], [1.41, 7.795, 11.18], [1.41, 3.898, 11.18], [4.231, 0.0, 11.18], [4.231, 7.795, 11.18], [4.231, 3.898, 11.18], [2.821, 3.898, 9.128], [2.821, 0.0, 9.128], [2.821, 7.795, 9.128], [0.0, 3.898, 9.128], [0.0, 0.0, 9.128], [0.0, 7.795, 9.128], [1.41, 1.949, 9.176], [1.41, 9.744, 9.176], [1.41, 5.847, 9.176], [4.231, 1.949, 9.176], [4.231, 9.744, 9.176], [4.231, 5.847, 9.176], [2.821, 5.847, 7.0], [2.821, 1.949, 7.0], [2.821, 9.744, 7.0], [0.0, 5.847, 7.0], [0.0, 1.949, 7.0], [0.0, 9.744, 7.0], [1.41, 3.898, 7.184], [1.41, 0.0, 7.184], [1.41, 7.795, 7.184], [4.231, 3.898, 7.184], [4.231, 0.0, 7.184], [4.231, 7.795, 7.184]]}, "structure_after_dft": {"cell_A": [[5.642, 0.0, 0.0], [0.0, 11.693, 0.0], [0.0, 0.0, 28.862]], "symbols": ["Se", "Se", "Pd", "Pd", "Se", "Se", "Se", "Se", "Pd", "Pd", "Se", "Se", "Al", "Al", "Al", "Al", "Al", "Al", "Ni", "Ni", "Ni", "Ni", "Ni", "Ni", "Al", "Al", "Al", "Al", "Al", "Al", "Ni", "Ni", "Ni", "Ni", "Ni", "Ni", "Al", "Al", "Al", "Al", "Al", "Al", "Ni", "Ni", "Ni", "Ni", "Ni", "Ni", "Al", "Al", "Al", "Al", "Al", "Al", "Ni", "Ni", "Ni", "Ni", "Ni", "Ni", "Al", "Al", "Al", "Al", "Al", "Al", "Ni", "Ni", "Ni", "Ni", "Ni", "Ni", "Al", "Al", "Al", "Al", "Al", "Al", "Ni", "Ni", "Ni", "Ni", "Ni", "Ni"], "positions_A": [[1.963, 4.422, 21.569], [2.288, 6.902, 21.201], [3.112, 5.197, 19.544], [6.187, 8.246, 19.99], [3.935, 9.068, 19.432], [5.593, 6.0, 19.171], [1.173, 10.307, 21.182], [2.614, 13.263, 21.666], [3.268, 11.249, 20.384], [6.451, 14.231, 20.367], [4.22, 14.648, 19.355], [5.562, 11.976, 19.962], [2.8, 7.753, 17.448], [2.805, 3.915, 17.349], [2.817, 0.001, 17.495], [0.022, 7.859, 17.37], [0.02, 3.83, 17.384], [0.02, -0.02, 17.445], [1.361, 5.819, 17.239], [1.431, 1.931, 17.174], [1.431, 9.742, 17.166], [4.264, 5.889, 17.207], [4.203, 1.91, 17.22], [4.204, 9.758, 17.214], [2.821, 9.744, 15.253], [2.821, 5.847, 15.253], [2.821, 1.949, 15.253], [0.0, 9.744, 15.253], [0.0, 5.847, 15.253], [0.0, 1.949, 15.253], [1.41, 7.795, 15.33], [1.41, 3.898, 15.33], [1.41, 0.0, 15.33], [4.231, 7.795, 15.33], [4.231, 3.898, 15.33], [4.231, 0.0, 15.33], [2.821, 0.0, 13.246], [2.821, 7.795, 13.246], [2.821, 3.898, 13.246], [0.0, 0.0, 13.246], [0.0, 7.795, 13.246], [0.0, 3.898, 13.246], [1.41, 9.744, 13.24], [1.41, 5.847, 13.24], [1.41, 1.949, 13.24], [4.231, 9.744, 13.24], [4.231, 5.847, 13.24], [4.231, 1.949, 13.24], [2.821, 1.949, 11.202], [2.821, 9.744, 11.202], [2.821, 5.847, 11.202], [0.0, 1.949, 11.202], [0.0, 9.744, 11.202], [0.0, 5.847, 11.202], [1.41, 0.0, 11.173], [1.41, 7.795, 11.173], [1.41, 3.898, 11.173], [4.231, 0.0, 11.173], [4.231, 7.795, 11.173], [4.231, 3.898, 11.173], [2.821, 3.898, 9.151], [2.821, 0.0, 9.151], [2.821, 7.795, 9.151], [0.0, 3.898, 9.151], [0.0, 0.0, 9.151], [0.0, 7.795, 9.151], [1.41, 1.949, 9.169], [1.41, 9.744, 9.169], [1.41, 5.847, 9.169], [4.231, 1.949, 9.169], [4.231, 9.744, 9.169], [4.231, 5.847, 9.169], [2.821, 5.847, 6.988], [2.821, 1.949, 6.988], [2.821, 9.744, 6.988], [0.0, 5.847, 6.988], [0.0, 1.949, 6.988], [0.0, 9.744, 6.988], [1.41, 3.898, 7.232], [1.41, 0.0, 7.232], [1.41, 7.795, 7.232], [4.231, 3.898, 7.232], [4.231, 0.0, 7.232], [4.231, 7.795, 7.232]]}}], "notes_on_the_results": {"notes": ["in the first cell, the atoms of the sheet's lowest plane lie from 1.86 to 2.65 Å over the contact's top plane, and the barriers are means over places that differ by up to 0.12 eV", "in the second cell, the atoms of the sheet's lowest plane lie from 1.86 to 2.65 Å over the contact's top plane, and the barriers are means over places that differ by up to 0.11 eV", "a bond in the sheet has changed by over 10%, so the barriers only say where the free sheet's edges would lie"]}, "run_times": ["starting structure from the learned potential PET-MAD, 2 runs (72 to 84 atoms): 63 to 103 s each on 16 vCPUs (AMD EPYC).", "r²SCAN+rVV10 relaxation in our DFT code, 2 runs (72 to 84 atoms): 383 to 793 s each on 16 vCPUs (AMD EPYC, Intel Xeon).", "r²SCAN+rVV10 single point in our DFT code, 2 runs (72 to 84 atoms): 87 to 284 s each on 60 vCPUs (AMD EPYC).", "r²SCAN+rVV10 single points on the whole and its two parts in our DFT code, 2 runs (72 to 84 atoms): 285 to 493 s each on 16 vCPUs (AMD EPYC, Intel Xeon)."]}